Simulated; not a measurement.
{"formula": "Ru2MnGe", "space_group": "Fm-3m", "property": "relaxed structure and ground state", "method": {"name": "B3LYP", "program": "dft", "in_general": "The crystal is relaxed with density functional theory in a plane-wave PAW code, using B3LYP, a hybrid functional that was fitted to molecules, with a fifth of exact exchange, with spin. DFT starts from a learned potential's guess (PET-MAD or PET-OMat) where that lies near the starting structure, and from the starting structure too where the guess goes far. A few collinear magnetic orders are tried wherever a moment survives, and the relaxation keeps the starting symmetry unless such an order lowers it. All this is at 0 K, for perfectly ordered crystals, without zero-point energy, spin–orbit coupling, a Hubbard U or long-range dispersion forces. Here r²SCAN relaxes each crystal first and searches its magnetic orders. B3LYP then relaxes it again on a coarser k-mesh, and its energy is corrected to the usual mesh by the change that r²SCAN shows between the two. In HSE06, where we tested it, that leaves an error of about 2 meV per atom in an insulator, and up to 20 in a metal. Where both functionals give a crystal no moments and a gap of over 0.15 eV, and r²SCAN shows that the coarser mesh displaces its structure, that is corrected in the same way.", "caveats": ["In a magnetic alloy or element, B3LYP has several states of the d orbitals, and one of lower symmetry may lie below this one. In our tests in HSE06 one did in four of eight such metals, by 0.04 to 0.21 eV per atom. Opposed spins can themselves lower the symmetry and reach such a state, so the difference between the two orders may be off by as much."]}, "notes": ["In a magnetic alloy or element, B3LYP has several states of the d orbitals, and one of lower symmetry may lie below this one. In our tests in HSE06 one did in four of eight such metals, by 0.04 to 0.21 eV per atom. Opposed spins can themselves lower the symmetry and reach such a state, so the difference between the two orders may be off by as much.", "B3LYP began from r²SCAN's result, and ran on a coarser k-mesh. Its energy is corrected to the usual mesh by the change that r²SCAN shows between the two, which in a metal leaves it uncertain by 5 to 20 meV per atom."], "values": {"volume_Å3_per_atom": 13.88, "density_g_per_cm3": 9.86, "formation_energy_eV_per_atom": -0.337, "band_gap_eV": 0.0, "magnetic_order": "antiferromagnetic", "net_spin_moment_μB_per_formula_unit": 0.0, "largest_atomic_spin_moment_μB": 3.71}, "structure": {"cell": {"a": 6.055}, "sites": [["Ru", "8c", 0.25, 0.25, 0.25], ["Mn", "4a", 0, 0, 0], ["Ge", "4b", 0.5, 0.5, 0.5]], "relaxed_in": "B3LYP", "starting_structure": "a calculated one from the Materials Cloud three-dimensional crystals database, as copied in the data set Massive Atomic Diversity", "before_relaxation": {"space_group": "Fm-3m", "cell": {"a": 5.924}, "sites": [["Ru", "8c", 0.25, 0.25, 0.25], ["Mn", "4a", 0, 0, 0], ["Ge", "4b", 0.5, 0.5, 0.5]]}}, "notes_on_the_results": {"notes": ["Relaxed Ru₂MnGe: space group Fm-3m, 4 atoms in the primitive cell, 13.88 Å³ per atom, 9.86 g/cm³", "Neighbours: Ru has 4 Mn at 2.62 Å, 4 Ge at 2.62 Å and 6 Ru at 3.03 Å. Mn has 8 Ru at 2.62 Å and 6 Ge at 3.03 Å. Ge has 8 Ru at 2.62 Å and 6 Mn at 3.03 Å.", "Formation energy: −0.337 eV per atom, from hcp Ru (space group P6_3/mmc), antiferromagnetic δ-Mn (space group Im-3m, not its usual form) and Ge (space group Fd-3m).", "Magnetism: antiferromagnetic, with no net moment. Spins are opposed in half of the Mn–Mn pairs at 4.28 Å and in all at 6.06 Å. The spins form alternating (111) layers, 3.5 Å apart. The moments within atomic spheres, whose radii are about 0.4 of each atom's shortest bond and so grow with it, are Ru ±0.06, Mn ±3.71 μB. r²SCAN searched the magnetic orders from four collinear starts, and its best with opposed spins was then relaxed in B3LYP, as were parallel spins. In B3LYP it lies 161 meV per Mn below them, give or take 80 on these k-meshes. In r²SCAN itself, the best order with opposed spins lies 77 meV per Mn below parallel spins.", "This order strains the crystal by up to 0.2%, which is averaged out in the structure above.", "r²SCAN had relaxed the crystal to 13.31 Å³ per atom.", "Band gap (B3LYP): none, so it is a metal."]}, "run_times": {"this_calculation": ["r²SCAN single point, 12 runs (spin-polarised): from 3 s (4 atoms, 6×6×6 k-mesh) to 18 s (8 atoms, 864 k-points) on 4 vCPUs (AMD EPYC), summing to 1.8 min.", "r²SCAN relaxation (4 atoms, 9×9×9 k-mesh, spin-polarised, 4 steps): 8 s on 4 vCPUs (AMD EPYC).", "r²SCAN relaxation, 2 runs (spin-polarised, 5 steps): 9 s (4 atoms, 16×16×16 k-mesh) and 10 s (8 atoms, 392 k-points) on 16 vCPUs (AMD EPYC).", "B3LYP single point, 4 runs (spin-polarised): from 68 s (4 atoms, 8×8×8 k-mesh) to 4.3 min (8 atoms, 256 k-points) on 16 vCPUs, summing to 9.6 min.", "B3LYP relaxation, 2 runs (spin-polarised, 5 steps): 5.1 min (4 atoms, 8×8×8 k-mesh) and 12 min (8 atoms, 256 k-points) on 16 vCPUs.", "Together these used 7.2 vCPU-hours."]}}